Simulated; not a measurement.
{"formula": "CaY4Se5", "space_group": "I4/m", "property": "optical response and colour of a metal", "method": {"name": "r²SCAN", "program": "dft", "known_error": "In our tests on 21 metals, its reflectance near 633 nm missed the measured one by 4 percentage points in the median, but by 19 to 28 in copper, TiN and AuAl₂, and in an earlier test by 38 in VN."}, "notes": ["The spectrum is that of independent particles, without local fields or spin–orbit coupling. The free electrons' damping isn't calculated, but taken as 0.1 eV. The transitions between bands are smeared by 0.1 eV, and their lifetimes, which would smooth peaks and dips, are left out.", "A reflectance is a flat surface's at normal incidence, and the colour is that of its mirror reflection in daylight. They and ε are means over polarisations. The film is free-standing and has that mean ε, and the sunlight is AM1.5G. The sphere is far smaller than the wavelength, and a value for a range is a mean over photon energy. The dip is the lowest clear local minimum from 390 to 750 nm, and its place is only rough.", "The lowest plasmon is taken as the first energy at which ε₁ rises through zero with an ε₂ under 2, or under 5 if that zero is sharp. The strongest peak of energy loss can lie far higher."], "values": {"unscreened_plasma_energy_of_free_electrons_eV": 5.06, "least_unscreened_plasma_energy_over_polarisations_eV": 4.7, "polarisation_of_plasmon_and_onset": "along c", "lowest_plasmon_eV": 2.4, "interband_onset_eV": null, "width_of_clear_window_above_plasmon_eV": 0.04, "reflectance_percent": {"450 nm": 6, "550 nm": 41, "633 nm": 69, "650 nm": 72}, "permittivity_at_633_nm": {"ε1": -3.4, "ε2": 1.7}, "dip_in_reflectance": {"wavelength_nm": 430, "reflectance_percent": 6}, "interband_ε2": {"0.5 eV": 53, "0.75 eV": 9.7, "1 eV": 4.0, "1.25 eV": 2.5, "1.5 eV": 1.8, "2 eV": 1.4, "3 eV": 0.99, "5 eV": 6.7}, "plasmonic_quality_−ε1/ε2_at_633_nm": 2.0, "colour_CIELAB": {"L*": 71, "a*": 15, "b*": 64, "C*": 66}, "sunlight_absorbed_by_an_opaque_piece_percent": 36, "daylight_through_a_10_nm_film_percent": 84, "width_of_hyperbolic_range_eV": 0.0, "absorption_of_a_small_sphere_in_water_um2_per_um3": {"400 to 700 nm": 44, "700 to 1350 nm": 8.9}, "mean_interband_ε2_from_800_to_2500_nm": 8.7}, "structure": {"cell": {"a": 9.146, "c": 5.774}, "sites": [["Ca", "2a", 0, 0, 0], ["Y", "8h", 0.1998, 0.3984, 0], ["Se", "2b", 0, 0, 0.5], ["Se", "8h", 0.0989, 0.6996, 0]], "relaxed_in": "r²SCAN", "starting_structure": "a calculated one from the Alexandria database"}, "ground_state": {"method": "r²SCAN", "program": "dft", "energy_above_hull_meV_per_atom": 12, "magnetic_order": "none"}, "notes_on_the_results": {"notes": ["The free electrons' plasma energy is 5.06 eV (4.7 across c and 5.7 along c). The plasmon is given for light polarised along c, where the crystal conducts best. With the transitions between bands, the lowest plasmon lies at 2.40 eV, where that polarisation's ε₁ rises through zero and ε₂, with the free electrons' part, is 1.2. By axis, the lowest plasmons are: 2.46 eV across c and 2.40 eV along c.", "For light polarised along c, the ε₂ of the transitions between bands is already over 1 at 0.3 eV, the lowest energy that is looked at, so no onset is given. But it falls under 1 higher up. Counting only energies below 5 eV, it stays there longest from 1.03 eV, and that stretch ends at 2.44 eV. It stays under 1 from the plasmon up to 2.44 eV, which is a clear window of 0.04 eV, less than the transitions are smeared by.", "At 633 nm, depending on the polarisation, it reflects 67% across c and 71% along c, a contrast of 4 points.", "Between 0.5 and 5 eV, a small sphere of it in water absorbs with its most prominent peak at 1.95 eV, where its cross-section for each volume is 121 μm² per μm³ and ε is −3.3 + 1.4i for the polarisation that absorbs most. The sphere's plasmon needs ε₁ near −3.5 and a small ε₂.", "The remaining notes are on the crystal's structure and ground state.", "Another structure of this formula, one built by analogy with a form of SmY₄Se₅, in space group R-3m, lies 9 meV per atom below the crystal."]}, "run_times": {"this_property": ["r²SCAN single point with independent-particle optics (10 atoms, 256 k-points, 128-point k-mesh for the optics, 163 bands, k·p interpolation between the k-points): 2.1 min on 4 vCPUs (AMD EPYC)."]}}